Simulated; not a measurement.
{"formula": "Ti2GaC", "space_group": "P6_3/mmc", "property": "shifts of the vibrations at Γ with pressure", "method": {"name": "harmonic modes at Γ, from force constants by perturbation theory in r²SCAN, in cells with 2% less and more volume, with the shape and atoms relaxed", "program": "The DFT code, with our own scripts for the modes and their slopes", "known_error": "In our only test on a metal, Sb, the slope was nearly twice the measured one, while in 14 insulators without moments, half of 62 measured slopes, all under 10 cm⁻¹ per GPa, were met within 0.4."}, "notes": ["A Grüneisen parameter is −d ln ν/d ln V, and a slope is that times the frequency over the bulk modulus, both at zero pressure and 0 K.", "In our tests, two codes' Grüneisen parameters differed by up to 0.15 for lines above 170 cm⁻¹, and mostly by up to 0.4 for those from 90 to 150, and none under 90 was compared. For a line near 90 cm⁻¹ that pressure softens fast, they were −5.9 and −4.4.", "The k-points can move a metal's low modes far: in our tests a denser mesh raised one by half in one metal, and made a large imaginary one real in another."], "caution": "Some of these results are doubtful; see the notes after them.", "structure": {"cell": {"a": 3.068, "c": 13.357}, "sites": [["Ti", "4f", "1/3", "2/3", 0.5855], ["Ga", "2c", "1/3", "2/3", 0.25], ["C", "2a", 0, 0, 0]], "relaxed_in": "r²SCAN", "starting_structure": "a calculated one from the Materials Project"}, "values": {"highest_mode_slope_cm-1_per_GPa": 4.2, "highest_mode_gruneisen_parameter": 0.99, "least_gruneisen_parameter_of_modes_from_50_cm-1": 0.94, "modes": [{"frequency_cm-1": 95, "symmetry": "E2g", "allowed_in": "Raman", "gruneisen_parameter": 2.0, "slope_cm-1_per_GPa": 1.2, "kinetic_energy_and_motion": "Ga 99%"}, {"frequency_cm-1": 98, "symmetry": "E2u", "allowed_in": "neither Raman nor infrared", "gruneisen_parameter": 1.8, "slope_cm-1_per_GPa": 1.2, "kinetic_energy_and_motion": "Ti 89%"}, {"frequency_cm-1": 126, "symmetry": "E1u", "allowed_in": "infrared", "gruneisen_parameter": 2.1, "slope_cm-1_per_GPa": 1.8, "kinetic_energy_and_motion": "Ga 61%, Ti 35%"}, {"frequency_cm-1": 156, "symmetry": "B2u", "allowed_in": "neither Raman nor infrared", "gruneisen_parameter": 2.0, "slope_cm-1_per_GPa": 2.0, "kinetic_energy_and_motion": "Ti 90%"}, {"frequency_cm-1": 175, "symmetry": "B1g", "allowed_in": "neither Raman nor infrared", "gruneisen_parameter": 1.67, "slope_cm-1_per_GPa": 1.9, "kinetic_energy_and_motion": "Ga 95%"}, {"frequency_cm-1": 243, "symmetry": "A2u", "allowed_in": "infrared", "gruneisen_parameter": 2.12, "slope_cm-1_per_GPa": 3.4, "kinetic_energy_and_motion": "Ga 61%, Ti 36%"}, {"frequency_cm-1": 262, "symmetry": "E2g", "allowed_in": "Raman", "gruneisen_parameter": 1.1, "slope_cm-1_per_GPa": 1.9, "kinetic_energy_and_motion": "Ti 99%"}, {"frequency_cm-1": 265, "symmetry": "E1g", "allowed_in": "Raman", "gruneisen_parameter": 1.05, "slope_cm-1_per_GPa": 1.9, "kinetic_energy_and_motion": "Ti 100%"}, {"frequency_cm-1": 369, "symmetry": "A1g", "allowed_in": "Raman", "gruneisen_parameter": 1.0, "slope_cm-1_per_GPa": 2.5, "kinetic_energy_and_motion": "Ti 100%"}, {"frequency_cm-1": 388, "symmetry": "B1g", "allowed_in": "neither Raman nor infrared", "gruneisen_parameter": 1.09, "slope_cm-1_per_GPa": 2.8, "kinetic_energy_and_motion": "Ti 95%"}, {"frequency_cm-1": 595, "symmetry": "A2u", "allowed_in": "infrared", "gruneisen_parameter": 0.97, "slope_cm-1_per_GPa": 3.8, "kinetic_energy_and_motion": "C 90%; stretches Ti–C"}, {"frequency_cm-1": 608, "symmetry": "B2u", "allowed_in": "neither Raman nor infrared", "gruneisen_parameter": 0.94, "slope_cm-1_per_GPa": 3.8, "kinetic_energy_and_motion": "C 90%; stretches Ti–C"}, {"frequency_cm-1": 647, "symmetry": "E2u", "allowed_in": "neither Raman nor infrared", "gruneisen_parameter": 0.98, "slope_cm-1_per_GPa": 4.2, "kinetic_energy_and_motion": "C 89%; stretches Ti–C"}, {"frequency_cm-1": 647, "symmetry": "E1u", "allowed_in": "infrared", "gruneisen_parameter": 0.99, "slope_cm-1_per_GPa": 4.2, "kinetic_energy_and_motion": "C 89%; stretches Ti–C"}], "bulk_modulus_GPa": 150, "percent_change_of_axes_for_1_percent_of_volume": {"a": 0.31, "c": 0.37}}, "ground_state": {"method": "r²SCAN", "program": "dft", "energy_above_hull_meV_per_atom": 0, "magnetic_order": "none"}, "notes_on_the_results": {"notes": ["If it's really a metal, free electrons largely hide the infrared lines.", "A separate calculation of its harmonic spectrum, by frozen waves, found no imaginary mode at its own wavevectors."]}, "run_times": {"this_property": ["r²SCAN relaxation in a fixed cell, 5 runs (8 atoms, 1,024 k-points): from 6 s (1 step) to 8 s (3 steps) on 16 vCPUs (AMD EPYC), summing to 36 s.", "r²SCAN DFPT Γ-point phonons with their ground state, 3 runs (8 atoms, 1,024 k-points): 2.5 to 2.7 min each on 16 vCPUs (AMD EPYC), summing to 7.8 min.", "Together these used 2.2 vCPU-hours."]}}